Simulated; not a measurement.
{"formula": "InTa7O19", "space_group": "P-6c2", "property": "piezoelectric response", "method": {"name": "r²SCAN, from the Berry phases and stresses of strained cells, the Born charges and the vibrations at Γ, at 0 K", "program": "dft", "known_error": "In our tests of r²SCAN on three crystals like wurtzite, d₃₃ was 2 to 20% from the measured one, and a soft crystal's coefficients, or those whose electrons' and atoms' parts largely cancel, can be much further off."}, "notes": ["The coefficients are the independent ones of one domain, in Voigt's notation, with x along a and y in the plane of a and b. e is for a held strain, and d for a free crystal. Both change sign in the inverted crystal.", "The values leave out spin–orbit coupling.", "The remaining notes are on the crystal's structure and ground state.", "The gap in r²SCAN is typically 20 to 30% too narrow, by our tests."], "structure": {"cell": {"a": 6.19, "c": 20.011}, "sites": [["In", "2a", 0, 0, 0], ["Ta", "2c", "1/3", "2/3", 0], ["Ta", "12l", 0.0268, 0.3324, 0.1558], ["O", "4g", 0, 0, 0.1369], ["O", "4h", "1/3", "2/3", 0.1622], ["O", "6k", 0.0493, 0.301, 0.25], ["O", "12l", 0.0987, 0.3678, 0.0553], ["O", "12l", 0.4213, 0.0876, 0.6529]], "relaxed_in": "r²SCAN", "starting_structure": "a calculated one from the Materials Project"}, "values": {"largest_longitudinal_e_C_per_m2": 0.24, "largest_longitudinal_d_pC_per_N": null, "largest_shear_d_pC_per_N": null, "size_of_hydrostatic_d_pC_per_N": 0.0, "largest_longitudinal_g_mV_m_per_N": 21.9, "largest_thickness_coupling_k2_percent": 0.1, "largest_shear_thickness_coupling_k2_percent": null, "largest_clamped_film_e31f_C_per_m2": 0.45, "largest_harvesting_figure_GPa": 0.72, "e_C_per_m2": {"e22": -0.24}, "d_pC_per_N": null, "elastic_constants_GPa": {"C11": 301, "C12": 262, "C13": 94.4, "C33": 376, "C44": 51.7}}, "ground_state": {"method": "r²SCAN", "program": "dft", "energy_above_hull_meV_per_atom": 32, "magnetic_order": "none"}, "notes_on_the_results": {"notes": ["Strain coefficient, for a free crystal, as calculated but too unsure to count: d₂₂ = −6.1 pC/N.", "The longitudinal e is largest in size along the lattice's [1 −1 0], at −0.24 C/m². Of that, +0.03 comes from the electrons with the atoms held, and −0.27 from the atoms' shifts, to which the vibration at 154 cm⁻¹ (48% Ta and 46% O, by kinetic energy) gives −1.33.", "A plate's most nearly longitudinal thickness vibration has a coupling k² of up to 0.1%, with the plate's normal along the lattice's [1 −1 0]. Along it, the static permittivity with the cell held is 31.4, and the stiffness against stretching is 301 GPa. A shear thickness vibration's k² is too unsure to count as a result, since a small error in the forces would change it by more than a quarter.", "In a film that its substrate holds in the plane, the transverse coefficient e₃₁,f, which is the charge on its faces for a stretch in the plane, is up to 0.45 C/m² in size, with the film's normal along the lattice's [1 −1 0]. With that normal, e₃₁,f is +0.45 C/m² for a stretch along (x, y, z) = (0.50, 0.87, 0.00), against +0.08 for one across that. Of the +0.45, −0.06 comes from the electrons with the atoms held, and +0.51 from the atoms' shifts, to which the vibration at 154 cm⁻¹ (48% Ta and 46% O, by kinetic energy) gives +2.48. The harvesting figure e₃₁,f²/ε is up to 0.72 GPa, with the normal along the lattice's [1 −1 0], where the film's relative permittivity is 31.4.", "The strain coefficients d are too unsure to count one by one, since together they would change by more than a quarter with C₁₁, C₂₂, … C₆₆ each 1 GPa stiffer and the vibrations stiffer by their likely error. Most of that change comes from the vibrations, the lowest of which is at 38 cm⁻¹. So stiffened, the largest longitudinal d would be 4.6 pC/N and the largest shear coefficient would be 9.1 pC/N. A plate's largest voltage coefficient g is less sensitive, and is 21.9 mV m/N in size, with the field along the lattice's [1 −1 0]. The crystal isn't polar, so an equal pressure on all sides gives no polarisation.", "Those oversensitive figures came out as follows: the shear k² 1.0%, the largest longitudinal d 6.1 pC/N and the largest shear coefficient 12.3 pC/N."]}, "run_times": {"this_property": ["r²SCAN DFPT Γ-point phonons, permittivity and Born charges with their ground state (54 atoms, 50 k-points, further k-points of its own for the field's response): 4.9 min on 16 vCPUs (AMD EPYC).", "r²SCAN single point with Berry-phase polarisation, 3 runs (54 atoms, 32 k-points): 53 to 54 s each on 4 vCPUs (Intel Xeon), summing to 2.7 min.", "r²SCAN single point with Berry-phase polarisation, 2 runs (54 atoms, 32 k-points): 35 to 38 s each on 16 vCPUs (Intel Xeon).", "Together these used 1.8 vCPU-hours."]}}